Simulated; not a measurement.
{"material": "amorphous SiO₂/largely crystalline HfO₂ with an oxide layer of 75% Zr and 25% La", "family": "dipole layers between amorphous silica and largely crystalline hafnia", "design": {"dopant": "La", "codopant": "Zr", "share": 75}, "added_cations_1e14_per_cm2": {"La": 1.81, "Zr": 5.44}, "method": "Learned potentials made this structure. NEP89 quenched the two films, and PET-MAD relaxed them, and then, with every mass set to 25 u, melted the middle of the stack at 5000 K, held it at 3200 K for 4.5 ps, cooled it to 1400 K in 9 ps and then to 100 K, and relaxed it. r²SCAN at 500 eV (PAW, Γ point, dipole correction) then relaxed it for up to 12 steps, towards 0.12 eV/Å. Atoms tagged 0 stayed where the potentials put them, and those tagged 2 moved as one body. The undoped stacks' and crystalline oxides' values were calculated beforehand in the DFT code, with the same PAW files. A threshold shift is the vacuum step of a blank, which is the same stack with a layer of HfO₂, less this stack's.", "check_against_measurements": "This method missed its check: for six elements, differences between mean shifts were 0.32 V off, where 0.25 was allowed and predicting no change gives 0.44. That supports a large change's direction, and not its size. The other quantities are unchecked. No measured shift was compared for Zr.", "limits": "There is no silicon channel, gate metal or fixed charge, and the layer was put at the interface by hand. The potentials have no explicit long-range electrostatics. PET-MAD's energies favour large dipoles more than r²SCAN's do, so it probably exaggerates differences between layers. The slab's free faces can set its gap. The melt's height is fixed by an assumed volume for each oxide, which the added thickness mostly repeats.", "note": "This is one small glass. Its step scatters from glass to glass by 0.6 to 1.2 V, depending on the layer, so only the mean of many is a prediction. A state's shares are as the DFT code divides it among the atoms, and another division would give other shares.", "zero_of_the_shifts": "The blank only adds HfO₂ to HfO₂, which should shift nothing, yet its vacuum step lies 0.26 ± 0.05 V from that of the stack with no layer, for an unknown cause. So the zero of these shifts is unsure by about that much, and those from the blank were mostly more negative than the measured ones. This layer's mean shift is negative from the blank and positive from the stack with no layer, so the calculation doesn't show which way it moves a threshold.", "threshold_shift_of_all_cells_V": {"mean": -0.254, "standard_error": 0.067, "cells": 128, "mean_from_the_stack_with_no_layer": 0.01}, "r2SCAN": {"vacuum_step_hafnia_less_silica_eV": -1.116, "slab_gap_eV": 4.231, "highest_filled_state_shares": {"O": 0.95, "Si": 0.0, "Hf": 0.05, "La": 0.0, "Zr": 0.0}, "lowest_empty_state_shares": {"O": 0.16, "Si": 0.0, "Hf": 0.04, "La": 0.79, "Zr": 0.01}, "threshold_shift_V": -0.503, "largest_force_left_eV_per_angstrom": 0.105, "dopants": {"La": {"effective_coordination_number": 4.94, "oxygen_bond_angstrom": 2.432, "share_of_its_oxygens_on_Si": 0.4, "share_of_its_oxygens_on_Hf": 0.7}, "Zr": {"effective_coordination_number": 4.94, "oxygen_bond_angstrom": 2.055, "share_of_its_oxygens_on_Si": 0.58, "share_of_its_oxygens_on_Hf": 0.33}}, "Si_O_Si_bridges": 40, "oxygens_on_one_Si": 16, "O_O_bonds": 0}, "structure_from_the_learned_potentials": {"cell_angstrom": [10.5, 10.5, 29.0], "elements": "O O O O O O Si Si O Si Si O Si Si O O O Si O O O O O Si O Si O O O O O O Si O O Si Si Si O Si O O O O Si O O O Si O O Si Si Si O Si O O O Si O Si O O O Si O O O Si O O O Hf O Hf O O Hf O O O O O Hf Hf O O O O O O Hf O Hf O O O O Hf O O O O O O Hf Hf Hf Hf O O Hf O O O Hf Hf O O O Hf O O O Hf Hf Hf O Hf O O O Hf Hf O O Hf O O O O O Hf O La O Zr O O O O O O Zr Zr Zr O O La O O O O Zr Zr O", "tags": "01001011010111000000111110000110010111011001010100001110001000111111111121122112221212221211211211112221111212112222212221212222212112111211211111111111111111111111111", "positions_angstrom": [[6.141, 8.973, 7.302], [8.055, 3.562, 10.864], [9.391, 1.949, 9.062], [10.166, 5.298, 6.256], [0.841, 7.763, 9.906], [6.963, 2.756, 8.415], [8.318, 3.237, 9.26], [3.457, 4.233, 14.086], [1.742, 6.793, 5.484], [4.39, 8.684, 10.413], [8.683, 5.002, 6.862], [9.075, 0.115, 11.165], [7.422, 3.921, 12.392], [3.221, 8.606, 15.597], [5.403, 3.307, 6.457], [3.148, 7.397, 7.661], [1.824, 9.548, 7.985], [3.17, 6.574, 6.256], [3.683, 3.306, 8.435], [4.172, 9.455, 9.051], [7.149, 0.31, 12.768], [8.38, 4.031, 13.728], [0.557, 5.668, 11.453], [3.668, 3.43, 10.086], [4.238, 7.092, 10.243], [0.199, 6.823, 6.006], [8.494, 9.266, 6.578], [4.538, 7.1, 5.528], [6.724, 8.22, 5.007], [4.168, 2.143, 10.961], [2.86, 9.691, 14.42], [7.877, 6.436, 6.641], [0.592, 8.653, 8.572], [2.158, 3.78, 10.573], [10.077, 9.801, 9.056], [9.045, 0.395, 9.556], [0.188, 7.232, 11.305], [5.915, 9.817, 12.587], [7.638, 0.006, 8.816], [8.739, 0.147, 12.759], [2.031, 7.521, 15.613], [3.407, 5.007, 6.508], [8.854, 4.558, 8.436], [2.749, 5.011, 12.834], [5.357, 8.448, 5.945], [6.692, 6.568, 10.07], [4.016, 9.436, 6.287], [6.252, 8.419, 13.296], [8.147, 7.855, 5.796], [7.968, 3.675, 6.177], [6.979, 1.038, 6.469], [7.304, 10.127, 7.29], [4.8, 2.054, 12.466], [5.262, 5.9, 9.831], [4.755, 0.445, 12.818], [4.506, 4.257, 7.423], [0.11, 7.644, 7.408], [5.345, 5.358, 8.337], [9.086, 7.42, 11.427], [3.329, 9.028, 7.736], [9.567, 7.525, 5.028], [6.842, 2.643, 6.805], [6.213, 2.832, 12.58], [1.172, 0.919, 12.515], [3.278, 9.149, 11.436], [0.355, 1.988, 13.403], [4.698, 4.589, 10.608], [4.77, 4.98, 14.613], [9.269, 1.582, 13.318], [1.525, 4.475, 11.899], [0.811, 8.07, 12.527], [3.807, 2.683, 13.611], [10.474, 3.689, 23.991], [3.629, 9.381, 18.731], [1.525, 0.568, 18.226], [10.472, 10.38, 22.466], [5.223, 9.261, 22.178], [6.978, 5.404, 20.322], [5.353, 6.868, 19.879], [5.222, 6.539, 21.979], [5.223, 4.01, 22.169], [6.971, 3.69, 23.989], [5.174, 3.048, 18.259], [8.722, 9.265, 22.173], [5.234, 1.613, 19.867], [6.973, 5.128, 22.459], [10.475, 6.496, 23.931], [10.47, 1.246, 23.943], [6.986, 2.699, 20.048], [1.722, 9.26, 22.174], [10.473, 5.399, 20.321], [3.426, 5.414, 20.19], [1.722, 7.787, 23.563], [3.42, 0.174, 20.297], [3.591, 4.256, 18.571], [8.724, 4.014, 22.177], [10.495, 0.174, 20.315], [3.305, 9.748, 16.755], [10.256, 4.264, 16.425], [6.993, 9.474, 18.486], [5.23, 1.288, 21.982], [8.723, 6.542, 21.977], [3.47, 8.936, 23.993], [7.014, 0.157, 20.294], [3.561, 7.881, 20.144], [3.474, 2.69, 20.092], [7.019, 4.142, 18.551], [1.723, 2.54, 23.568], [8.748, 6.818, 19.832], [5.222, 7.789, 23.566], [1.185, 5.806, 18.182], [10.226, 9.746, 16.491], [10.475, 5.126, 22.46], [3.473, 6.493, 23.935], [1.727, 6.537, 21.977], [10.471, 8.937, 23.99], [3.473, 10.374, 22.465], [0.004, 9.464, 18.579], [6.972, 6.496, 23.934], [6.973, 8.938, 23.992], [8.724, 1.294, 21.982], [1.726, 1.669, 19.895], [1.725, 4.007, 22.173], [10.418, 7.967, 20.084], [3.474, 3.687, 23.99], [3.474, 5.126, 22.46], [8.722, 7.792, 23.561], [5.224, 2.542, 23.564], [3.475, 1.245, 23.934], [8.722, 1.575, 19.914], [1.719, 1.287, 21.985], [7.069, 7.982, 20.018], [5.293, 8.238, 18.285], [6.973, 10.38, 22.467], [10.379, 4.182, 18.558], [10.484, 2.728, 20.02], [5.523, 5.608, 18.275], [8.723, 2.542, 23.568], [5.277, 0.27, 18.394], [8.787, 8.186, 18.093], [6.977, 1.247, 23.942], [2.309, 4.034, 15.214], [8.753, 0.281, 18.401], [1.68, 6.91, 19.877], [7.378, 6.812, 15.636], [2.418, 1.465, 16.266], [4.601, 7.794, 15.525], [5.392, 6.093, 16.149], [9.996, 6.662, 15.485], [8.699, 5.42, 18.368], [9.114, 9.513, 13.862], [6.842, 5.44, 12.433], [8.723, 2.835, 18.165], [5.846, 9.158, 11.033], [8.593, 5.092, 15.478], [8.844, 8.41, 15.719], [1.948, 9.625, 12.718], [3.439, 5.517, 16.969], [7.005, 4.34, 16.464], [8.911, 1.189, 16.203], [0.645, 3.449, 12.798], [7.452, 9.8, 16.408], [0.601, 1.738, 14.997], [1.853, 3.19, 18.148], [1.432, 5.712, 16.163], [7.194, 7.24, 11.837], [1.778, 8.448, 18.502]]}, "structure_after_r2SCAN": {"cell_angstrom": [10.5, 10.5, 29.0], "elements": "O O O O O O Si Si O Si Si O Si Si O O O Si O O O O O Si O Si O O O O O O Si O O Si Si Si O Si O O O O Si O O O Si O O Si Si Si O Si O O O Si O Si O O O Si O O O Si O O O Hf O Hf O O Hf O O O O O Hf Hf O O O O O O Hf O Hf O O O O Hf O O O O O O Hf Hf Hf Hf O O Hf O O O Hf Hf O O O Hf O O O Hf Hf Hf O Hf O O O Hf Hf O O Hf O O O O O Hf O La O Zr O O O O O O Zr Zr Zr O O La O O O O Zr Zr O", "tags": "01001011010111000000111110000110010111011001010100001110001000111111111121122112221212221211211211112221111212112222212221212222212112111211211111111111111111111111111", "positions_angstrom": [[6.141, 8.973, 7.302], [8.11, 3.552, 10.847], [9.391, 1.949, 9.062], [10.166, 5.298, 6.256], [0.875, 7.757, 9.889], [6.963, 2.756, 8.415], [8.329, 3.233, 9.249], [3.527, 4.286, 13.893], [1.742, 6.793, 5.484], [4.329, 8.724, 10.452], [8.683, 5.002, 6.862], [9.084, 0.168, 11.13], [7.53, 3.911, 12.382], [3.401, 8.674, 15.443], [5.403, 3.307, 6.457], [3.148, 7.397, 7.661], [1.824, 9.548, 7.985], [3.17, 6.574, 6.256], [3.683, 3.306, 8.435], [4.172, 9.455, 9.051], [7.266, 0.203, 12.839], [8.532, 4.051, 13.679], [0.533, 5.464, 11.163], [3.753, 3.364, 10.073], [4.21, 7.12, 10.273], [0.199, 6.823, 6.006], [8.494, 9.266, 6.578], [4.538, 7.1, 5.528], [6.724, 8.22, 5.007], [4.397, 2.1, 10.878], [2.993, 9.696, 14.23], [7.877, 6.436, 6.641], [0.592, 8.653, 8.572], [2.224, 3.555, 10.556], [10.077, 9.801, 9.056], [9.052, 0.404, 9.531], [0.237, 7.054, 11.216], [5.982, 9.786, 12.603], [7.638, 0.006, 8.816], [8.847, 0.114, 12.725], [2.195, 7.606, 15.488], [3.407, 5.007, 6.508], [8.854, 4.558, 8.436], [2.716, 5.023, 12.682], [5.357, 8.448, 5.945], [6.664, 6.574, 10.063], [4.016, 9.436, 6.287], [6.322, 8.365, 13.264], [8.147, 7.855, 5.796], [7.968, 3.675, 6.177], [6.979, 1.038, 6.469], [7.304, 10.127, 7.29], [4.941, 2.035, 12.416], [5.224, 5.926, 9.83], [4.889, 0.464, 12.854], [4.506, 4.257, 7.423], [0.11, 7.644, 7.408], [5.345, 5.358, 8.337], [9.153, 7.346, 11.361], [3.329, 9.028, 7.736], [9.567, 7.525, 5.028], [6.842, 2.643, 6.805], [6.356, 2.795, 12.61], [1.11, 0.771, 12.439], [3.176, 9.226, 11.422], [0.417, 1.92, 13.322], [4.68, 4.604, 10.606], [4.842, 5.068, 14.357], [9.312, 1.555, 13.35], [1.536, 4.369, 11.766], [0.97, 7.662, 12.508], [3.881, 2.724, 13.464], [10.661, 3.882, 23.815], [3.763, 9.564, 18.566], [1.818, 0.648, 18.079], [10.659, 10.572, 22.29], [5.41, 9.454, 22.002], [7.166, 5.589, 20.138], [5.511, 7.053, 19.698], [5.409, 6.732, 21.803], [5.41, 4.202, 21.993], [7.158, 3.883, 23.812], [5.351, 3.21, 18.114], [8.909, 9.457, 21.997], [5.412, 1.782, 19.702], [7.159, 5.321, 22.283], [10.662, 6.688, 23.755], [10.657, 1.439, 23.767], [7.167, 2.877, 19.895], [1.908, 9.452, 21.998], [10.642, 5.57, 20.137], [3.619, 5.602, 20.016], [1.909, 7.98, 23.387], [3.619, 0.363, 20.137], [3.755, 4.397, 18.43], [8.91, 4.207, 22.001], [10.7, 0.345, 20.13], [3.522, 9.853, 16.557], [10.446, 4.36, 16.289], [7.139, 9.639, 18.318], [5.417, 1.481, 21.806], [8.909, 6.734, 21.8], [3.656, 9.128, 23.817], [7.176, 0.338, 20.115], [3.717, 8.075, 19.984], [3.656, 2.877, 19.95], [7.181, 4.307, 18.404], [1.909, 2.733, 23.392], [8.92, 6.974, 19.641], [5.409, 7.981, 23.39], [1.427, 5.896, 18.022], [10.403, 9.871, 16.34], [10.662, 5.319, 22.284], [3.66, 6.686, 23.759], [1.914, 6.729, 21.801], [10.658, 9.129, 23.814], [3.659, 10.566, 22.289], [0.199, 9.613, 18.407], [7.159, 6.689, 23.758], [7.16, 9.13, 23.816], [8.91, 1.487, 21.806], [1.918, 1.828, 19.718], [1.911, 4.2, 21.997], [10.591, 8.128, 19.895], [3.661, 3.88, 23.814], [3.66, 5.318, 22.284], [8.909, 7.984, 23.385], [5.411, 2.735, 23.388], [3.662, 1.438, 23.758], [8.896, 1.733, 19.745], [1.906, 1.48, 21.809], [7.253, 8.156, 19.829], [5.44, 8.431, 18.149], [7.16, 10.572, 22.291], [10.558, 4.32, 18.407], [10.66, 2.881, 19.854], [5.684, 5.779, 18.1], [8.91, 2.734, 23.392], [5.444, 0.452, 18.21], [8.964, 8.305, 17.902], [7.164, 1.44, 23.766], [2.437, 4.07, 15.071], [8.934, 0.405, 18.258], [1.86, 7.066, 19.699], [7.556, 6.892, 15.487], [2.649, 1.568, 16.055], [4.771, 7.848, 15.4], [5.532, 6.107, 15.932], [10.173, 6.752, 15.386], [8.877, 5.564, 18.163], [9.414, 9.445, 13.689], [6.931, 5.419, 12.416], [8.882, 2.979, 18.004], [5.797, 9.186, 11.05], [8.766, 5.189, 15.384], [9.019, 8.469, 15.652], [1.789, 9.427, 12.74], [3.63, 5.547, 16.751], [7.126, 4.442, 16.305], [9.034, 1.316, 16.06], [0.677, 3.365, 12.696], [7.622, 9.932, 16.245], [0.751, 1.767, 14.904], [2.03, 3.29, 18.002], [1.607, 5.779, 15.998], [7.254, 7.215, 11.807], [1.955, 8.557, 18.301]]}, "run_times": ["melt and quench of 2 cells with the learned potential PET-MAD, 64 runs (167 atoms): 2,457 to 5,868 s each on 4 vCPUs (AMD EPYC, Intel Xeon).", "r²SCAN relaxation, 128 runs (167 atoms): 83 to 925 s each on 16 vCPUs (AMD EPYC, Intel Xeon).", "HSE06 single point, 4 runs (167 atoms): 431 to 597 s each on 16 vCPUs (AMD EPYC)."]}